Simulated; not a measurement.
{"formula": "YOsPO", "space_group": "P4/nmm", "property": "optical response and colour of a metal", "method": {"name": "r²SCAN", "program": "dft", "known_error": "In our tests on 21 metals, its reflectance near 633 nm missed the measured one by 4 percentage points in the median, but by 19 to 28 in copper, TiN and AuAl₂, and in an earlier test by 38 in VN."}, "notes": ["The spectrum is that of independent particles, without local fields or spin–orbit coupling. The free electrons' damping isn't calculated, but taken as 0.1 eV. The transitions between bands are smeared by 0.1 eV, and their lifetimes, which would smooth peaks and dips, are left out.", "A reflectance is a flat surface's at normal incidence, and the colour is that of its mirror reflection in daylight. They and ε are means over polarisations. The film is free-standing and has that mean ε, and the sunlight is AM1.5G. The sphere is far smaller than the wavelength, and a value for a range is a mean over photon energy. The dip is the lowest clear local minimum from 390 to 750 nm, and its place is only rough.", "The lowest plasmon is taken as the first energy at which ε₁ rises through zero with an ε₂ under 2, or under 5 if that zero is sharp. The strongest peak of energy loss can lie far higher. Over 8 eV ε₁ often grazes zero, so the plasmon can be many eV wide, and another zero could have counted. Its energy hasn't been tested against measurement."], "values": {"unscreened_plasma_energy_of_free_electrons_eV": 3.19, "least_unscreened_plasma_energy_over_polarisations_eV": 0.43, "polarisation_of_plasmon_and_onset": "across c", "lowest_plasmon_eV": 17.86, "interband_onset_eV": null, "reflectance_percent": {"450 nm": 37, "550 nm": 43, "633 nm": 40, "650 nm": 39}, "permittivity_at_633_nm": {"ε1": 14, "ε2": 10}, "dip_in_reflectance": {"wavelength_nm": 400, "reflectance_percent": 31}, "interband_ε2": {"0.5 eV": 3.6, "0.75 eV": 3.2, "1 eV": 4.0, "1.25 eV": 3.9, "1.5 eV": 3.8, "2 eV": 11, "3 eV": 8.3, "5 eV": 4.5}, "colour_CIELAB": {"L*": 71, "a*": -5, "b*": 7, "C*": 9}, "sunlight_absorbed_by_an_opaque_piece_percent": 62, "daylight_through_a_10_nm_film_percent": 30, "width_of_hyperbolic_range_eV": 0.49, "absorption_of_a_small_sphere_in_water_um2_per_um3": {"400 to 700 nm": 13, "700 to 1350 nm": 5.3}, "mean_interband_ε2_from_800_to_2500_nm": 3.5}, "structure": {"origin_choice": 2, "cell": {"a": 3.98, "c": 7.919}, "sites": [["Y", "2c", 0.25, 0.25, 0.367], ["Os", "2a", 0.75, 0.25, 0], ["P", "2c", 0.25, 0.25, 0.8464], ["O", "2b", 0.75, 0.25, 0.5]], "relaxed_in": "r²SCAN", "starting_structure": "a calculated one from the Open Quantum Materials Database"}, "ground_state": {"method": "r²SCAN", "program": "dft", "energy_above_hull_meV_per_atom": 14, "magnetic_order": "none"}, "notes_on_the_results": {"notes": ["The free electrons' plasma energy is 3.19 eV (3.9 across c and 0.4 along c). The plasmon is given for light polarised across c, where the crystal conducts best. That polarisation's ε₁ first rises through zero at 1.01 eV, but with an ε₂ of 7.4 that is too damped to count as a plasmon. The lowest zero that is sharp, or has little loss, is the plasmon at 17.86 eV.", "Up to 8 eV, the mean ε₂ of the transitions between bands has local peaks of 15 at 2.3 eV and 9.6 at 6.1 eV. For light polarised across c, the ε₂ of the transitions between bands is already over 1 at 0.3 eV, the lowest energy that is looked at, so no onset is given. A clear window, in which it stays under 1 just above the plasmon, is looked for only where the plasmon lies under 5 eV.", "Between 0.5 and 5 eV, a small sphere of it in water absorbs with its most prominent peak at 4.64 eV, where its cross-section for each volume is 44 μm² per μm³ and ε is 0.35 + 5.8i for the polarisation that absorbs most. The sphere's plasmon needs ε₁ near −3.5 and a small ε₂.", "From 0.3 eV, the lowest energy that is looked at, to 0.79 eV the crystal is hyperbolic: ε₁ is negative for one polarisation and positive for another, and in both larger in size than ε₂. The loss matters least at 0.56 eV, where ε is −36 + 11i across c and 9.4 + 0.30i along c. Its upper end is set by the negative ε₁, and just beyond it ε is −7.7 + 8.2i across c."]}, "run_times": {"this_property": ["r²SCAN single point with independent-particle optics (8 atoms, 486 k-points, 99 bands, k·p interpolation between the k-points): 62 s on 4 vCPUs (Intel Xeon)."]}}